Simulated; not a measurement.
{"formula": "AlVTe2O8", "space_group": "P2_1/c", "property": "relaxed structure and ground state", "method": {"name": "SCAN", "program": "VASP 6.6.1", "in_general": "The crystal is relaxed with density functional theory in VASP, a plane-wave PAW code, using SCAN, a meta-GGA functional, with spin. DFT starts from a learned potential's guess (PET-MAD or PET-OMat) where that lies near the starting structure, and from the starting structure too where the guess goes far. A few collinear magnetic orders are tried wherever a moment survives, and the relaxation keeps the starting symmetry unless such an order lowers it. All this is at 0 K, for perfectly ordered crystals, without zero-point energy, spin–orbit coupling, a Hubbard U or long-range dispersion forces. VASP gives the energies, forces and stresses, and our own optimiser moves the atoms and the cell, with the stress corrected for the finite cutoff."}, "values": {"volume_Å3_per_atom": 12.88, "density_g_per_cm3": 4.95, "formation_energy_eV_per_atom": -2.007, "band_gap_eV": 2.99, "least_direct_gap_eV": 3.01, "magnetic_order": "none"}, "structure": {"cell": {"a": 7.936, "b": 4.809, "c": 17.603, "beta": 112.99}, "sites": [["Al", "4e", 0.0106, 0.248, 0.1756], ["V", "4e", 0.2731, 0.2261, 0.4281], ["Te", "4e", 0.2054, 0.6676, 0.0688], ["Te", "4e", 0.3294, 0.7378, 0.7792], ["O", "4e", 0.0344, 0.0816, 0.5805], ["O", "4e", 0.0988, 0.0453, 0.9004], ["O", "4e", 0.0984, 0.5674, 0.2502], ["O", "4e", 0.2188, 0.5683, 0.8618], ["O", "4e", 0.2302, 0.0736, 0.2141], ["O", "4e", 0.3304, 0.1118, 0.5331], ["O", "4e", 0.3723, 0.6072, 0.18], ["O", "4e", 0.4466, 0.1273, 0.9184]], "relaxed_in": "SCAN", "starting_structure": "a measured one from the Crystallography Open Database", "before_relaxation": {"space_group": "P2_1/c", "cell": {"a": 7.935, "b": 4.841, "c": 17.697, "beta": 112.86}, "sites": [["Al", "4e", 0.0121, 0.2488, 0.1756], ["V", "4e", 0.2713, 0.2241, 0.4285], ["Te", "4e", 0.2065, 0.6642, 0.0697], ["Te", "4e", 0.3295, 0.7344, 0.7791], ["O", "4e", 0.0339, 0.0806, 0.5798], ["O", "4e", 0.0967, 0.0465, 0.9007], ["O", "4e", 0.0995, 0.5707, 0.2507], ["O", "4e", 0.2224, 0.5689, 0.8616], ["O", "4e", 0.2324, 0.0759, 0.2144], ["O", "4e", 0.3317, 0.1088, 0.534], ["O", "4e", 0.3723, 0.6117, 0.1797], ["O", "4e", 0.4444, 0.1263, 0.9202]]}}, "measured": ["Measured at 298 K: a = 7.935 Å, b = 4.841 Å, c = 17.697 Å and β = 112.86° (Bae et al., Inorganic Chemistry, 2016; COD 4344686). The relaxed volume is 1.3% smaller. In the measured cell, the relaxed fractional coordinates put every atom within 0.05 Å of its measured place."], "notes_on_the_results": {"notes": ["Relaxed AlVTe₂O₈: space group P2_1/c, 48 atoms in the primitive cell, 12.88 Å³ per atom, 4.95 g/cm³", "Neighbours: Al has 6 O at 1.81 to 2.02 Å [AlO₆ octahedron, uneven bonds, angles 80 to 99°]. V has 4 O at 1.61 to 1.81 Å [VO₄ tetrahedron, uneven bonds]. Te1 has 3 O (1 at 1.88, 1 at 1.91 and 1 at 1.92 Å) [TeO₃ trigonal pyramid]. Te2 has 4 O at 1.86 to 2.13 Å. O1 and O5 have 1 Te at 1.86 to 1.88 Å and 1 Al at 1.81 to 1.94 Å (Te–O–Al 133 to 136°). O2 has 1 V at 1.68 Å and 1 Al at 1.90 Å (V–O–Al 142°). O3 has 1 Te at 1.94 Å and 2 Al at 1.96 and 2.02 Å. O4 has 1 V at 1.78 Å, 1 Al at 1.89 Å (V–O–Al 124°) and 1 Te at 2.13 Å. O6 has 1 V at 1.81 Å and 1 Te at 1.92 Å (V–O–Te 126°). O7 has 2 Te at 1.91 and 2.05 Å (123° apart). O8 has 1 V at 1.61 Å. The shortest Al–V distance is 3.24 Å and Al–Al 3.61 Å.", "The strongest bonds, judged by their lengths, form layers, and the shortest contact between those is Te–O at 2.75 Å.", "Formation energy: −2.007 eV per atom, from fcc Al (space group Fm-3m), bcc V (space group Im-3m, ferromagnetic in SCAN, unlike the real metal), trigonal Te (space group P3_121) and O₂ molecules.", "Magnetism: no moments survive from a start with parallel spins.", "Band gap (SCAN): 2.99 eV, indirect, from a point near k = (0.34, 0, −0.43) to the zone-boundary point k = (0.5, 0, 0). At their nearest, the two edges' k-points lie 0.21 Å⁻¹ apart. The least direct gap is 3.01 eV, at a point near k = (0.43, 0, −0.6). Here k is in the reciprocal axes of the conventional cell."]}, "run_times": {"this_calculation": ["The learned potential PET-OMat, first guess at the structure, which DFT may not use (48 atoms): 19 s on 4 vCPUs (AMD EPYC).", "VASP, SCAN single point (48 atoms, 8 k-points, spin-polarised, light settings): 14 min on 16 vCPUs (AMD EPYC).", "The learned potential PET-OMat, finite-difference Hessian to precondition DFT's relaxation, 2 runs (48 atoms): 13 to 14 s each on 4 vCPUs (Intel Xeon).", "VASP, SCAN relaxation (48 atoms, 8 k-points, 8 steps): 55 min on 16 vCPUs (AMD EPYC).", "VASP, SCAN relaxation (48 atoms, 36 k-points, 3 steps): 41 min on 32 vCPUs (Intel Xeon).", "VASP, SCAN single point with band energies (48 atoms, 18 k-points, bands at 123 k-points): 93 min on 16 vCPUs (AMD EPYC).", "Together these used 65 vCPU-hours."]}}